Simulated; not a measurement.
{"formula": "Ca3Mg3Zn2", "space_group": "P-62m", "property": "optical response and colour of a metal", "method": {"name": "r²SCAN", "program": "dft", "known_error": "In our tests on 21 metals, its reflectance near 633 nm missed the measured one by 4 percentage points in the median, but by 19 to 28 in copper, TiN and AuAl₂, and in an earlier test by 38 in VN."}, "notes": ["The spectrum is that of independent particles, without local fields or spin–orbit coupling. The free electrons' damping isn't calculated, but taken as 0.1 eV. The transitions between bands are smeared by 0.1 eV, and their lifetimes, which would smooth peaks and dips, are left out.", "A reflectance is a flat surface's at normal incidence, and the colour is that of its mirror reflection in daylight. They and ε are means over polarisations. The film is free-standing and has that mean ε, and the sunlight is AM1.5G. The sphere is far smaller than the wavelength, and a value for a range is a mean over photon energy.", "The lowest plasmon is taken as the first energy at which ε₁ rises through zero with an ε₂ under 2, or under 5 if that zero is sharp. The strongest peak of energy loss can lie far higher. Over 8 eV ε₁ often grazes zero, so the plasmon can be many eV wide, and another zero could have counted. Its energy hasn't been tested against measurement."], "structure": {"cell": {"a": 7.829, "c": 4.051}, "sites": [["Ca", "3f", 0.4117, 0, 0], ["Mg", "3g", 0.7637, 0, 0.5], ["Zn", "2d", "1/3", "2/3", 0.5]], "relaxed_in": "r²SCAN", "starting_structure": "a calculated one from the Alexandria database"}, "values": {"unscreened_plasma_energy_of_free_electrons_eV": 4.75, "least_unscreened_plasma_energy_over_polarisations_eV": 4.53, "polarisation_of_plasmon_and_onset": "along c", "lowest_plasmon_eV": 10.65, "interband_onset_eV": null, "reflectance_percent": {"450 nm": 72, "550 nm": 77, "633 nm": 80, "650 nm": 80}, "permittivity_at_633_nm": {"ε1": -15, "ε2": 8.1}, "interband_ε2": {"0.5 eV": 96, "0.75 eV": 40, "1 eV": 25, "1.25 eV": 21, "1.5 eV": 15, "2 eV": 7.2, "3 eV": 3.7, "5 eV": 2.6}, "plasmonic_quality_−ε1/ε2_at_633_nm": 1.9, "colour_CIELAB": {"L*": 90, "a*": 1, "b*": 5, "C*": 5}, "sunlight_absorbed_by_an_opaque_piece_percent": 22, "daylight_through_a_10_nm_film_percent": 45, "width_of_hyperbolic_range_eV": 0.0, "absorption_of_a_small_sphere_in_water_um2_per_um3": {"400 to 700 nm": 31, "700 to 1350 nm": 3.8}, "mean_interband_ε2_from_800_to_2500_nm": 33}, "ground_state": {"method": "r²SCAN", "program": "dft", "energy_above_hull_meV_per_atom": 76, "magnetic_order": "none"}, "notes_on_the_results": {"notes": ["The free electrons' plasma energy is 4.75 eV (4.5 across c and 5.1 along c). The plasmon is given for light polarised along c, where the crystal conducts best. With the transitions between bands, the lowest plasmon lies at 10.65 eV, where that polarisation's ε₁ rises through zero and ε₂, with the free electrons' part, is 0.19.", "For light polarised along c, the ε₂ of the transitions between bands is already over 1 at 0.3 eV, the lowest energy that is looked at, so no onset is given. A clear window, in which it stays under 1 just above the plasmon, is looked for only where the plasmon lies under 5 eV.", "At 633 nm, depending on the polarisation, it reflects 83% across c and 74% along c, a contrast of 9 points.", "Between 0.5 and 5 eV, a small sphere of it in water absorbs with its most prominent peak at 4.16 eV, where its cross-section for each volume is 157 μm² per μm³ and ε is −2.7 + 2.5i for the polarisation that absorbs most. The sphere's plasmon needs ε₁ near −3.5 and a small ε₂."]}, "run_times": {"this_property": ["r²SCAN single point with independent-particle optics (8 atoms, 396 k-points, 119 bands, k·p interpolation between the k-points): 84 s on 4 vCPUs (AMD EPYC)."]}}